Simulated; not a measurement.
{"formula": "Nb3W(PO4)6", "space_group": "R3", "property": "Bader charges", "method": {"name": "r²SCAN+U (U = 3 eV on W), with Bader's analysis of the density", "program": "our DFT code", "known_error": "In our tests on over 100 crystals, our DFT code's and VASP's mean charges of an element differed by 0.01 e in the median, and by about 0.3 e at most, in perchlorates, where our DFT code's match a calculation with all the electrons."}, "notes": ["Sites are numbered by element in the order of the structure's list, and are given only where an element's atoms differ by 0.05 e or more.", "A Bader charge is not an oxidation state: in a salt it's usually smaller, and in an alloy it also counts how the atoms share the space.", "Our own script averages the atoms' charges, and gives any maximum of the density on a bond between two like atoms of a non-metal or metalloid to those atoms.", "The values leave out spin–orbit coupling.", "The remaining notes are on the crystal's structure and ground state.", "The gap in r²SCAN+U may be too narrow, but a U on Mo or W can also open a gap in a crystal that is really a metal.", "The magnetic orders were compared without spin–orbit coupling, which is strong on W, and can change which is lowest.", "r²SCAN+U can choose the wrong magnetic order, or give one to a crystal that really has none."], "caution": "The crystal's structure or ground state is in some doubt; see the notes after the results.", "values": {"mean_charges_e": {"Nb": 3.03, "W": 2.27, "P": 3.92, "O": -1.45}, "charges_of_unlike_sites_e": {"O1": -1.42, "O2": -1.45, "O3": -1.44, "O4": -1.51, "O5": -1.52, "O6": -1.44, "O7": -1.42, "O8": -1.41}, "mean_basin_volumes_Å3": {"Nb": 8.9, "W": 13.3, "P": 2.8, "O": 16.4}}, "structure": {"cell": {"a": 8.7, "c": 22.316}, "sites": [["Nb", "3a", 0, 0, 0], ["Nb", "3a", 0, 0, 0.2163], ["Nb", "3a", 0, 0, 0.4987], ["W", "3a", 0, 0, 0.7154], ["P", "9b", 0.0042, 0.7209, 0.1075], ["P", "9b", 0.0515, 0.3829, 0.2754], ["O", "9b", -0.0011, 0.1879, 0.2634], ["O", "9b", 0.0205, 0.1943, 0.5519], ["O", "9b", 0.0485, 0.8456, 0.053], ["O", "9b", 0.056, 0.836, 0.7689], ["O", "9b", 0.1706, 0.446, 0.3289], ["O", "9b", 0.1504, 0.6621, 0.8307], ["O", "9b", 0.175, 0.4578, 0.6187], ["O", "9b", 0.1615, 0.6866, 0.1153]], "relaxed_in": "r²SCAN+U (U = 3 eV on W)", "starting_structure": "a calculated one from the Materials Project"}, "ground_state": {"method": "r²SCAN+U", "program": "our DFT code", "energy_above_hull_meV_per_atom": 0, "magnetic_order": "ferromagnetic", "kind_of_order_is_decided_in_this_method": false}, "notes_on_the_results": {"notes": ["The basins leave out 8% of the cell, where the density is under 0.001 electrons per bohr³.", "The remaining notes are on the crystal's structure and ground state.", "The magnetic order is undecided, since the lowest states are too close to rank with confidence. The spins lie 8.7 Å or more apart and hardly couple, so they would be paramagnetic at all but the lowest temperatures."]}, "run_times": {"this_property": ["Our DFT code, r²SCAN+U single point with Bader charges (34 atoms, 98 k-points, spin-polarised): 76 s on 16 vCPUs (AMD EPYC)."]}}